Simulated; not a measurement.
{"material": "amorphous Pr₀.₇Ga₀.₃O₁.₅ on Ge", "family": "amorphous insulators on silicon, germanium and other cubic channels", "design": {"channel": "Ge", "host": "Pr", "guest": "Ga", "share": 0.3, "nitrogen": 0}, "what": "one cell of amorphous Pr₀.₇Ga₀.₃O₁.₅", "formula": "Ga12Pr28O60", "method": "Quenched from the melt with the learned potential PET-MAD, which also gave the vibrations, and relaxed with its cell in r²SCAN (our DFT code). The gap with vibrations is from one snapshot, so its difference from the gap at rest is noisy. A gap is at Γ. It passes over one filled level for every 20 anions, and up to as many empty ones that are spread over fewer than ten atoms. The optical permittivity is from r²SCAN in VASP.", "check_against_measurements": {"summary": "This method failed its check, against internal photoemission from one group on 12 channels and photoemission from seven groups on silicon. Between channels, a change in the insulator's conduction edge over the channel's valence edge was 0.68 eV off (root mean square), where 0.5 was allowed and predicting no change gives 0.70. A change of insulator was 0.69 eV off for electrons, against 0.64, and 0.87 for holes, against 0.92. Without silica, both were about twice as far off as predicting no change. Against internal photoemission, the conduction edges of insulators other than silica lay 0.5 eV too low on silicon, on average, and 0.5 eV too high on germanium. Barriers for holes were 0.7 eV too high on average, and Al₂O₃'s and HfO₂'s on silicon 0.9 to 2.3 eV too high. Nine of the alloy channels weren't compared, SiGe among them. The channel's gap, which the barrier for electrons subtracts, is unchecked, as are the density, the permittivity and the bonds.", "properties": {}}, "known_limit": "Where our DFT code holds a lanthanide's 4f shell in the core, it uses pslibrary's PAW files with an added f projector. That projector was set by agreement with VASP, so a repeat in VASP isn't wholly independent.", "caveats": ["The learned potential treated Pr as La. DFT has Pr with its 4f shell in the core, so the edges leave out any 4f levels.", "By our own rule, a cell is partly crystallised if its cations' strongest Bragg peak is over half a perfect crystal's. Glassy ones have 0.15 to 0.4 of it, and some lie between.", "The hybrid's gaps of these glasses can miss those of real films by about 2 eV either way. Silica's is 9.9 eV against a measured 8.9 (Afanas'ev and Stesmans, 2000)."], "quench_ps": 13.8, "partly_crystallised": false, "density_g_cm3": 5.832, "optical_permittivity_zz": 3.786, "gap_ev": {"r2scan": 3.645, "hse06": 4.637, "dielectric_dependent_pbe0": 5.497, "dielectric_dependent_pbe0_with_vibrations": 5.318}, "cations": {"Ga": {"anions_around": 4.0, "median_bond_angstrom": 1.851}, "Pr": {"anions_around": 6.464, "median_bond_angstrom": 2.426}}, "largest_force_left_ev_angstrom": 0.019, "structure_from_learned_potential": {"lattice_angstrom": [[11.852, 0.0, 0.0], [0.0, 11.852, 0.0], [0.0, 0.0, 11.852]], "sites_fractional": [["O", 0.4224, 0.8911, 0.6953], ["Pr", 0.1896, 0.9342, 0.217], ["O", 0.7121, 0.2637, 0.6735], ["O", 0.0165, 0.8134, 0.1062], ["Pr", 0.254, 0.2007, 0.3805], ["Pr", 0.3665, 0.7059, 0.7452], ["O", 0.4417, 0.2149, 0.9445], ["Pr", 0.1447, 0.1751, 0.989], ["O", 0.5849, 0.8571, 0.2866], ["O", 0.5775, 0.4236, 0.8599], ["Ga", 0.7116, 0.5626, 0.4333], ["O", 0.9889, 0.2788, 0.0579], ["Pr", 0.7856, 0.2047, 0.4452], ["O", 0.8128, 0.4895, 0.7024], ["O", 0.0383, 0.0542, 0.1312], ["Ga", 0.3526, 0.725, 0.0159], ["Ga", 0.849, 0.3418, 0.6776], ["Pr", 0.1869, 0.6644, 0.4877], ["O", 0.1726, 0.3566, 0.5511], ["Pr", 0.4047, 0.0, 0.8874], ["O", 0.394, 0.3553, 0.4544], ["O", 0.0553, 0.6756, 0.8331], ["Pr", 0.1665, 0.1884, 0.6834], ["Ga", 0.4132, 0.1622, 0.0897], ["O", 0.0599, 0.5288, 0.3843], ["O", 0.0334, 0.5617, 0.6099], ["O", 0.1142, 0.8053, 0.3601], ["O", 0.1888, 0.3315, 0.8201], ["O", 0.832, 0.0306, 0.5409], ["Pr", 0.9644, 0.7071, 0.2812], ["Pr", 0.1176, 0.8793, 0.795], ["O", 0.1736, 0.3329, 0.2642], ["Ga", 0.5558, 0.9647, 0.6651], ["O", 0.3795, 0.5022, 0.2308], ["O", 0.9385, 0.8576, 0.698], ["O", 0.6442, 0.4638, 0.1269], ["O", 0.5429, 0.0019, 0.5133], ["O", 0.1336, 0.0518, 0.4019], ["O", 0.4052, 0.2529, 0.2171], ["Pr", 0.4402, 0.7066, 0.2733], ["Pr", 0.6068, 0.5822, 0.9698], ["Ga", 0.6492, 0.7868, 0.7987], ["Ga", 0.9669, 0.9441, 0.0431], ["O", 0.5039, 0.7193, 0.0705], ["O", 0.323, 0.1371, 0.5643], ["O", 0.8212, 0.5539, 0.3202], ["Pr", 0.5403, 0.0547, 0.2984], ["O", 0.8136, 0.9598, 0.0585], ["Pr", 0.3306, 0.935, 0.5107], ["Pr", 0.505, 0.2151, 0.5755], ["O", 0.5898, 0.2178, 0.3973], ["O", 0.9441, 0.2803, 0.7881], ["O", 0.5436, 0.0947, 0.7487], ["O", 0.3039, 0.8226, 0.8996], ["O", 0.6554, 0.4263, 0.482], ["O", 0.702, 0.6582, 0.5521], ["O", 0.3578, 0.7491, 0.4462], ["Pr", 0.0176, 0.9357, 0.5031], ["Ga", 0.9017, 0.325, 0.9374], ["O", 0.4253, 0.3648, 0.6863], ["O", 0.8838, 0.7888, 0.4538], ["O", 0.2941, 0.5592, 0.6303], ["Ga", 0.2963, 0.3828, 0.184], ["O", 0.0406, 0.0502, 0.6677], ["O", 0.1819, 0.8273, 0.6079], ["Pr", 0.8464, 0.1409, 0.1494], ["O", 0.9317, 0.3316, 0.5429], ["Ga", 0.7146, 0.5751, 0.2059], ["Pr", 0.8746, 0.683, 0.6551], ["O", 0.6031, 0.5967, 0.3208], ["Pr", 0.6205, 0.4941, 0.6699], ["O", 0.6883, 0.8829, 0.6791], ["O", 0.5534, 0.6636, 0.766], ["O", 0.7662, 0.7003, 0.8505], ["Pr", 0.6442, 0.8725, 0.0877], ["O", 0.2601, 0.3402, 0.0424], ["O", 0.2296, 0.0648, 0.8269], ["Pr", 0.8622, 0.0268, 0.7378], ["O", 0.7484, 0.6878, 0.1064], ["Pr", 0.5339, 0.3937, 0.3094], ["O", 0.781, 0.2339, 0.9743], ["O", 0.535, 0.059, 0.0961], ["O", 0.3487, 0.013, 0.3278], ["O", 0.9864, 0.577, 0.1431], ["O", 0.9968, 0.9936, 0.8995], ["Pr", 0.0675, 0.4868, 0.7885], ["Pr", 0.9241, 0.6673, 0.9848], ["Pr", 0.3626, 0.3951, 0.8857], ["Ga", 0.3199, 0.4153, 0.578], ["O", 0.3664, 0.5954, 0.9232], ["Ga", 0.0408, 0.4392, 0.5104], ["O", 0.9248, 0.4765, 0.9245], ["O", 0.8642, 0.2732, 0.2868], ["O", 0.2925, 0.7744, 0.1493], ["O", 0.2881, 0.0697, 0.0731], ["Pr", 0.9957, 0.4074, 0.2243], ["Pr", 0.7152, 0.8829, 0.4526], ["O", 0.5791, 0.8821, 0.8976], ["Pr", 0.6244, 0.2357, 0.8697], ["O", 0.7465, 0.0491, 0.3131]]}, "structure_after_r2scan": {"lattice_angstrom": [[12.219, -0.253, -0.082], [-0.253, 11.543, 0.214], [-0.082, 0.214, 11.602]], "sites_fractional": [["O", 0.4312, 0.9008, 0.6987], ["Pr", 0.2012, 0.9225, 0.221], ["O", 0.7002, 0.2928, 0.6967], ["O", 0.9898, 0.7711, 0.0912], ["Pr", 0.2507, 0.228, 0.383], ["Pr", 0.3739, 0.7064, 0.7407], ["O", 0.4401, 0.2103, 0.9463], ["Pr", 0.1462, 0.1429, 0.9769], ["O", 0.6034, 0.8677, 0.2973], ["O", 0.5633, 0.4271, 0.8717], ["Ga", 0.6644, 0.5928, 0.4455], ["O", 0.0029, 0.2456, 0.0496], ["Pr", 0.7942, 0.2174, 0.4263], ["O", 0.8493, 0.4952, 0.7328], ["O", 0.044, 0.0205, 0.1382], ["Ga", 0.3342, 0.7169, 0.0221], ["Ga", 0.8447, 0.3462, 0.6832], ["Pr", 0.1851, 0.6679, 0.4859], ["O", 0.1621, 0.3549, 0.5318], ["Pr", 0.4142, 0.9917, 0.8924], ["O", 0.3813, 0.3836, 0.4504], ["O", 0.0383, 0.6771, 0.824], ["Pr", 0.2068, 0.1873, 0.6807], ["Ga", 0.4064, 0.1514, 0.0926], ["O", 0.0455, 0.5274, 0.3602], ["O", 0.0333, 0.5642, 0.5902], ["O", 0.1066, 0.7991, 0.3596], ["O", 0.1754, 0.32, 0.8193], ["O", 0.8489, 0.051, 0.5287], ["Pr", 0.9521, 0.6951, 0.2899], ["Pr", 0.1215, 0.8731, 0.7893], ["O", 0.1936, 0.3737, 0.2545], ["Ga", 0.5621, 0.9842, 0.669], ["O", 0.4179, 0.4796, 0.1489], ["O", 0.9519, 0.8682, 0.6811], ["O", 0.6486, 0.4437, 0.1559], ["O", 0.5541, 0.0193, 0.5124], ["O", 0.1774, 0.0403, 0.3948], ["O", 0.3965, 0.2359, 0.2287], ["Pr", 0.438, 0.7513, 0.2902], ["Pr", 0.5495, 0.5668, 0.0207], ["Ga", 0.6561, 0.7957, 0.7997], ["Ga", 0.9658, 0.9189, 0.0422], ["O", 0.48, 0.745, 0.0767], ["O", 0.3452, 0.1474, 0.5432], ["O", 0.781, 0.587, 0.3451], ["Pr", 0.5464, 0.066, 0.3043], ["O", 0.8208, 0.9469, 0.0611], ["Pr", 0.3369, 0.9435, 0.5118], ["Pr", 0.5183, 0.25, 0.5801], ["O", 0.6031, 0.2426, 0.3969], ["O", 0.9275, 0.2571, 0.7863], ["O", 0.5379, 0.1133, 0.7516], ["O", 0.2982, 0.8133, 0.8934], ["O", 0.6145, 0.4573, 0.5266], ["O", 0.7028, 0.6891, 0.5625], ["O", 0.3614, 0.7386, 0.4795], ["Pr", 0.0287, 0.9459, 0.4943], ["Ga", 0.9124, 0.3066, 0.9362], ["O", 0.38, 0.3386, 0.6883], ["O", 0.8893, 0.8034, 0.4447], ["O", 0.2663, 0.5513, 0.6567], ["Ga", 0.3091, 0.3721, 0.1609], ["O", 0.0605, 0.0661, 0.6541], ["O", 0.1808, 0.8339, 0.6008], ["Pr", 0.8653, 0.125, 0.1493], ["O", 0.9129, 0.3428, 0.5415], ["Ga", 0.7492, 0.5555, 0.1926], ["Pr", 0.8887, 0.6908, 0.6396], ["O", 0.555, 0.6068, 0.3379], ["Pr", 0.656, 0.5237, 0.713], ["O", 0.694, 0.9101, 0.6829], ["O", 0.5505, 0.6728, 0.7854], ["O", 0.7716, 0.6986, 0.8131], ["Pr", 0.6458, 0.8705, 0.0926], ["O", 0.2592, 0.2999, 0.0364], ["O", 0.2417, 0.0511, 0.8231], ["Pr", 0.8866, 0.0417, 0.7296], ["O", 0.715, 0.6746, 0.0814], ["Pr", 0.526, 0.4101, 0.3127], ["O", 0.7847, 0.2356, 0.9918], ["O", 0.5298, 0.055, 0.0977], ["O", 0.3783, 0.9468, 0.3168], ["O", 0.8951, 0.5481, 0.1527], ["O", 0.0062, 0.9855, 0.9], ["Pr", 0.0731, 0.4894, 0.7772], ["Pr", 0.897, 0.6432, 0.9644], ["Pr", 0.3537, 0.3861, 0.88], ["Ga", 0.3063, 0.4251, 0.577], ["O", 0.353, 0.5876, 0.927], ["Ga", 0.0305, 0.4373, 0.4934], ["O", 0.9689, 0.4565, 0.9494], ["O", 0.9158, 0.2683, 0.2842], ["O", 0.272, 0.7464, 0.1596], ["O", 0.291, 0.0457, 0.0714], ["Pr", 0.0186, 0.4022, 0.1812], ["Pr", 0.724, 0.8948, 0.4642], ["O", 0.5949, 0.8947, 0.8979], ["Pr", 0.6228, 0.2396, 0.8884], ["O", 0.7445, 0.0666, 0.3018]]}, "run_times": ["r²SCAN and HSE06 on the channel's crystal in our DFT code (8 atoms): 44 s on 16 vCPUs (Intel Xeon).", "melt, quench and vibrations of the glass with PET-MAD, 6 runs (100 atoms): 1,234 to 2,004 s each on 4 vCPUs (AMD EPYC, Intel Xeon).", "r²SCAN relaxation of the glass in our DFT code, 6 runs (100 atoms): 270 to 1,003 s each on 16 vCPUs (AMD EPYC, Intel Xeon).", "levels of the glass in our DFT code, once with HSE06 and twice with dielectric-dependent PBE0, 6 runs (100 atoms): 258 to 734 s each on 16 vCPUs (AMD EPYC, Intel Xeon).", "melt and quench of the insulator on the channel with PET-MAD, 10 runs (229 atoms): 833 to 2,059 s each on 16 vCPUs (AMD EPYC, Intel Xeon).", "r²SCAN relaxation of the stack in our DFT code, 10 runs (229 atoms): 389 to 681 s each on 16 vCPUs (AMD EPYC, Intel Xeon)."]}